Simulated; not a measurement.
{"formula": "Sr2Ta2O7", "space_group": "Cmc2_1", "property": "refractive index and optical absorption", "method": {"name": "r²SCAN by independent particles, moved to HSE06's gap, without excitons, local fields, phonons or spin–orbit coupling", "program": "dft", "known_error": "In our tests on 54 crystals with direct gaps over 1.2 eV, it missed the refractive index measured below the gap by 3% on average, while Abbe numbers were about a quarter too high, and absorption near the edge was often only half the measured."}, "notes": ["The onsets share the error of HSE06's gap. In our tests on 35 oxides of early transition metals to which it gave over 4 eV, HSE06's gap was always wider than the measured one, mostly an edge of absorption, by 1.0 eV on average.", "The remaining notes are on the crystal's structure and ground state.", "In a wide-gap oxide of Ti, V, Nb, Ta, Mo or W, the gap in r²SCAN is typically 0 to 15% below the measured edge of absorption, by our tests."], "values": {"refractive_index_at_long_wavelengths": 1.99, "electronic_permittivity": 3.95, "refractive_index_at_589_nm": 2.03, "refractive_index_at_589_nm_by_polarisation": {"along a": 2.02, "along b": 2.01, "along c": 2.06}, "birefringence_at_long_wavelengths": 0.048, "birefringence_at_589_nm": 0.052, "abbe_number": 33, "onset_of_direct_absorption_at_1_per_μm_eV": 5.15, "onset_above_band_gap_eV": 0.66, "onset_of_direct_absorption_at_10_per_μm_eV": 5.51, "direct_absorption_at_589_nm_per_μm": 0, "efficiency_of_an_ideal_solar_cell_0.5_μm_thick_by_direct_absorption_percent": 0.0}, "structure": {"cell": {"a": 3.959, "b": 27.291, "c": 5.7}, "sites": [["Sr", "4a", 0, 0.0533, 0], ["Sr", "4a", 0, 0.2133, 0.4835], ["Ta", "4a", 0, 0.3402, 0.4918], ["Ta", "4a", 0, 0.4449, 0.9975], ["O", "4a", 0, 0.0471, 0.501], ["O", "4a", 0, 0.1494, 0.9979], ["O", "4a", 0, 0.292, 0.7231], ["O", "4a", 0, 0.2954, 0.2468], ["O", "4a", 0, 0.3985, 0.7515], ["O", "4a", 0, 0.403, 0.267], ["O", "4a", 0, 0.4978, 0.7411]], "relaxed_in": "r²SCAN", "starting_structure": "a calculated one from the Materials Project"}, "ground_state": {"method": "r²SCAN", "program": "dft", "energy_above_hull_meV_per_atom": 0, "magnetic_order": "none"}, "notes_on_the_results": {"notes": ["Every transition is moved up by 0.99 eV, which makes the least direct gap 4.49 eV, as in HSE06. That is also its band gap.", "The transition across r²SCAN's least direct gap, at Γ, is forbidden or nearly so: its Kane energy 2|p|²/m is under 0.01 eV. The first transition at that point whose mean Kane energy is 1 eV or more lies 1.01 eV higher.", "Direct absorption that is under 1 per μm, but can still matter in a thick piece, begins at the least direct gap of 4.49 eV.", "Some polarisation reaches 1 per μm at 5.04 eV, and at 5.46 eV all of them do, a spread of 0.42 eV. By axis, it is first reached at 5.04 eV along a, 5.46 eV along b and 5.17 eV along c.", "Up to 11 eV, the mean ε₂, smoothed, has peaks of 6.2 at 7.4 eV and 4.4 at 10.1 eV."]}, "run_times": {"this_property": ["HSE06 single point with band energies (22 atoms, 36 k-points, bands at 4 k-points): 99 s on 16 vCPUs (AMD EPYC).", "r²SCAN single point with independent-particle optics, 2 runs (22 atoms, 80 k-points): 1.8 min (1 k-point for the optics, 79 empty bands) and 59 min (106 empty bands) on 4 vCPUs (Intel Xeon).", "Together these used 4.5 vCPU-hours."]}}